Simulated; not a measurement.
{"formula": "Rb2ZnH4", "space_group": "Pnma", "property": "point defect", "of": {"defect": "Ba on Rb's site", "site": ["Rb", "4c", 0.0172, 0.25, 0.185]}, "method": {"name": "HSE06 supercell at one k-point, with the atoms held where r²SCAN left them after a search in PBEsol, and corrected for its size", "program": "VASP 6.6.1, with our DFT code for the band gap and the permittivities, and pydefect 0.10.1 for the correction"}, "notes": ["Charges from +1 to −1 were calculated, in a supercell of 56 atoms whose images lie 10.1 Å apart. There, at one mean-value k-point, away from Γ, VASP relaxed twelve defect structures with PBEsol, and then, with r²SCAN, the best at each charge that the defect held. A relaxation stops, often at its first step in the second functional, once it is predicted to gain under 4 meV more in the first or 8 meV in the second, and that gain is counted. One that runs out of steps may have up to 50 meV left. The size correction (after Kumagai and Oba) uses a static permittivity of 6.5 to 7.2 by axis. Of two sites it is on the one that is lowest at a charge of +1, by 0.05 eV in PBEsol. Its other charges were started only there, and on another site its levels may differ.", "Only the nearest neighbours are listed, so longer bonds may be left out.", "The remaining notes are on the crystal's structure and ground state.", "The gap in r²SCAN is typically 20 to 30% too narrow, by our tests."], "caution": "Some of these results are doubtful; see the notes after them.", "structure": {"cell": {"a": 8.142, "b": 5.997, "c": 10.55}, "sites": [["Rb", "4c", 0.0172, 0.25, 0.185], ["Rb", "4c", 0.3407, 0.25, 0.9045], ["Zn", "4c", 0.2578, 0.25, 0.5825], ["H", "4c", 0.1949, 0.25, 0.4337], ["H", "4c", 0.459, 0.25, 0.5937], ["H", "8d", 0.1835, 0.0261, 0.652]], "relaxed_in": "r²SCAN", "starting_structure": "a calculated one from the Materials Project"}, "values": {"host_band_gap_eV": 5.19, "stable_charges": [1, 0], "further_charges_may_be_stable": true, "transition_levels": [{"charges": "+1/0", "above_valence_band_eV": 4.55, "below_conduction_band_eV": 0.65}]}, "ground_state": {"method": "r²SCAN", "program": "our DFT code", "energy_above_hull_meV_per_atom": 0, "magnetic_order": "none"}, "notes_on_the_results": {"notes": ["VASP then ran HSE06 on three of the defect's structures and on the perfect cell, with the atoms held. Those are the states that were stable in r²SCAN or might become so, and the hybrid hasn't tested any other charge. The valence-band top is the perfect cell's highest level, moved by r²SCAN's step from its k-point to the true top, and the gap of 5.2 eV is HSE06's by our DFT code.", "As the Fermi level rises through the gap, the defect's charge goes from +1 to 0. (+1/0) lies 4.55 eV above the valence-band top and 0.65 eV below the conduction-band bottom. No negative state was found to be stable in the gap (but no starting structure put a second electron into the first one's distortion).", "Counting from the valence-band top, the study from r²SCAN's energies, in the same gap, has (+1/0) at 4.07 eV. That study's energy at a charge of 0 isn't plain r²SCAN's, whose self-interaction tends to spread a carrier. The trapped electron's energy is taken from its orbital, as calculated in the same structure without that carrier. Not all of that study's levels are settled.", "At a charge of +1, it has 9 H at 2.73 to 2.88 Å and 1 Zn at 3.44 Å, where Rb had 9 H at 2.89 to 3.16 Å and 1 Zn at 3.52 Å. At a charge of 0, with one unpaired electron and 34% of the atoms' spin on one Ba, it has 9 H at 2.78 to 2.94 Å and 1 Zn at 3.45 Å, where Rb had 9 H at 2.89 to 3.16 Å and 1 Zn at 3.52 Å.", "With self-interaction taken out, the study in r²SCAN traps an electron 1.12 eV from the conduction-band bottom, at a charge of 0. Methods can differ by half an eV or more on such a carrier, even on one structure.", "At a charge of −1 at least one starting structure didn't settle, or rearranged the whole cell, and is left out. At a charge of −1 the extra electrons spread widely from each of the search's usual starting structures that settled in PBEsol, whose conduction band lies too low. So four distorted starting structures were relaxed again at a k-point where that band lies 0.38 eV higher. The lowest structure that kept those electrons localised is the best at that charge back at the usual k-point, but its distortion reaches too far for this cell. A DX centre isn't ruled out.", "HSE06 often makes so wide a gap too narrow, by a few tenths of an eV or, in the widest, by over 2 eV, so levels may lie further from one edge or both than is given, and one just inside the true gap may be missed."], "on_the_method": {"known_error": "Twenty donors' levels were 0.13 eV from measured ones on average, but the eight deeper than 0.1 eV were 0.3 off and the worst 1.2."}}, "run_times": {"this_property": ["Our DFT code, r²SCAN single point (28 atoms, 24 k-points): 13 s on 4 vCPUs (AMD EPYC).", "Our DFT code, HSE06 single point with band energies (28 atoms, 18 k-points, bands at 4 k-points): 2.6 min on 16 vCPUs (AMD EPYC).", "Our DFT code, r²SCAN single point with band energies (28 atoms, 54 k-points, bands at 4 k-points): 7 s on 16 vCPUs (AMD EPYC).", "Our DFT code, r²SCAN DFPT Γ-point phonons, permittivity and Born charges with their ground state (28 atoms, 24 k-points, further k-points of its own for the field's response): 58 s on 16 vCPUs (AMD EPYC).", "pydefect, finite-size charge corrections, 17 runs: 2 s each on 4 vCPUs, summing to 34 s.", "Its runs, timed or not, include those on the perfect crystal, and the semilocal search for the defect's structures."]}}